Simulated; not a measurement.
{"formula": "V3Ni", "space_group": "Pm-3n", "property": "barrier to an atom's migration", "of": {"atom": "V", "mechanism": "vacancy", "path": "the easiest that leads in all three directions"}, "method": {"name": "r²SCAN in a supercell, on paths from nudged elastic bands in the learned potential PET-OMat", "program": "The DFT code, with UPET 0.3.1 and ASE 3.30 for the paths", "known_error": ""}, "notes": ["The barrier is the least energy, above the lowest form of one isolated vacancy, at which the hops that were found join into one network in three directions. The energy to make the vacancy, its binding to other defects, and zero-point motion are left out.", "The supercell has 64 atoms and repeats every 9.3 Å, with the crystal's lattice held. The vacancy is neutral, since the crystal is a metal.", "The potential's own figures and the size corrections come from structures that the learned potential PET-OMat relaxed and DFT didn't. The potential was trained on PBE.", "Only hops between V's own sites were tried, though in an alloy a path through another element's may be lower.", "Each energy has its own size correction, for the strain between the defect and its periodic copies, which the potential finds in a cell of 256 atoms.", "For such a defect a potential can be much farther from DFT than for a simple ion in a salt. PET-OMat takes no spins as input, and learned mostly from parallel ones.", "The search follows a limited number of forms and hops, and can miss a lower path.", "Fixed settings of the search for hops, unless a run says otherwise: BFGS relaxes the defect's forms to 0.015 eV/Å or for 150 steps, whichever comes first. Each hop is first relaxed halfway along, in up to 5 of the roomiest ways past the atoms in between. Only hops that may bear on a barrier, and a few more, get a band, by one of those ways. Another way gets one only if its middle lies below that band's top, so a lower way can be missed. A band starts with 5 to 9 images between its ends, and has springs of 1 eV/Å² and the improved tangent. FIRE moves it to 0.3 eV/Å or for 25 steps, and then, with its top image climbing and looser limits for the others, to 0.04 eV/Å or for 80 steps. A band that passes a resting place is split there. A top image that hasn't settled is then moved on its own, by BFGS. A hop is given up if its ends relax to other places, if over 0.12 eV/Å is left on its top image, or if an atom jumps over 2.2 Å between images. In a larger cell BFGS relaxes each form and saddle to 0.01 eV/Å or for 110 steps, with a saddle kept from moving along its unstable mode, or along its band if none is found. It counts as lost there if its fastest atom's distance to one of its 4 nearest neighbours changes by over 0.3 Å. Any band still running 120 minutes into the search is stopped, and so is any relaxation at 180 minutes.", "Fixed settings of the denser bands in PET-OMat: up to 12 hops that still have no saddle, and may decide the easiest path or the barrier that was asked for, get such bands from two starts, and keep the lower. Those have 7 to 35 images between their ends, whatever number the run has set, and springs of 5 eV/Å². FIRE moves them whole for up to 250 steps, and only then do their top images climb, by BFGS. They are given up 220 minutes into the search, and in this potential the search's other two limits on time are 180 minutes longer than usual.", "Fixed settings of DFT's correction of a hop: it takes up to 10 quasi-Newton steps, which start from the potential's force constants and move no atom over 0.2 Å. They end once the next is predicted to change the energy by under 0.02 eV, or 0.06 after the last that is allowed, and that change is added. A saddle whose first forces reach 0.15 eV/Å (rms) is also tested by a step off it, if any step is left."], "caution": "The crystal's structure or ground state is in some doubt; see the notes after the results.", "values": {"barrier_in_all_three_directions_eV": 1.78, "hops_calculated_in_DFT": [{"between": "two V sites", "length_Å": 2.84, "direction": "along ⟨211⟩", "saddle_above_the_lowest_form_eV": 1.78}], "neighbours_of_the_moving_atom": {"at_the_limiting_saddle": "2 Ni at 2.32 Å and 3 V at 2.36 to 2.45 Å", "nearest_other_atom_there": "V at 2.97 Å", "nearest_Ni_there_had_they_not_moved": "2.11 to 2.14 Å", "nearest_Ni_when_it_is_on_its_lattice_site": "4 at 2.59 Å"}, "size_correction_in_the_barrier_eV": 0.07, "by_the_learned_potential_alone": {"barrier_in_all_three_directions_eV": 1.77, "energies_along_the_limiting_hop_without_size_correction_eV": [0.01, 0.48, 1.35, 1.7, 1.29, 0.43, 0.01], "limiting_hop_bows_by_Å": 0.1}}, "structure": {"cell": {"a": 4.641}, "sites": [["V", "6c", 0.25, 0, 0.5], ["Ni", "2a", 0, 0, 0]], "relaxed_in": "r²SCAN", "starting_structure": "a calculated one from the Materials Project"}, "ground_state": {"method": "r²SCAN", "program": "dft", "energy_above_hull_meV_per_atom": 0, "magnetic_order": "antiferromagnetic"}, "notes_on_the_results": {"notes": ["The supercell's net moment is 1.7 μB with the vacancy at rest, and 0.4 at the saddle, where the moving V has 0.7. Each was started from one pattern of spins, and other states of the spins or orbitals, which weren't searched, could shift the barrier. Hops that differ only in the spins of their two sites count as one, so another of them may be lower.", "On the potential's vacancy and saddle, r²SCAN found forces of 0.11 eV/Å (rms). Relaxing them in r²SCAN moved atoms by up to 0.05 Å. That took 1 step for the vacancy and 1 step for the saddle.", "Of 2 candidate hops, the potential has a finished band for each. With no correction for the cell's size, it has the limiting hop's top at 1.70 eV. The lowest hop that this calculation left to the potential is one of 2.32 Å along ⟨100⟩, with its top at 0.43 eV.", "The easiest path, which crosses the crystal along ⟨100⟩, or along a like direction in a separate row, takes 0.37 eV, by a calculation that rests partly on structures which only the potential relaxed.", "In the supercell the potential has 0.43 eV for the saddle that limits its own easiest path, and on the same structures, with no atom moved, a second potential, MACE-MPA-0, has 0.48 eV.", "The remaining notes are on the crystal's structure and ground state.", "DFT often gives a metal weak moments that the real one lacks, so this one's may not be real."]}, "run_times": {"this_property": ["The learned potential PET-OMat, relaxations and nudged elastic bands for a vacancy's hops, then single points of the smaller cell in MACE-MPA-0 (63 atoms, at least 2 paths, minima and saddles relaxed again with 255 atoms): 63 s on 16 vCPUs (AMD EPYC).", "The learned potential PET-OMat, finite-difference Hessian to precondition DFT's steps, 2 runs (63 atoms): 37 to 40 s each on 4 vCPUs (AMD EPYC).", "r²SCAN single point, 4 runs (63 atoms, 5×5×5 k-mesh, spin-polarised): 9.9 to 28 min each on 16 vCPUs (AMD EPYC), summing to 76 min.", "Together these used 21 vCPU-hours."]}}